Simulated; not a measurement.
{"formula": "Sc5Mg2Rh2Pd", "space_group": "P4/mbm", "property": "plasma frequency and Fermi velocity", "method": {"name": "r²SCAN", "program": "The DFT code and BoltzTraP2 26.3.1", "known_error": "In our tests on 28 metals, its plasma frequencies missed the measured ones by 13% in the median and were mostly too high, most of all in the magnets Fe and FeSn, at 1.7 and 2.6 times the measured."}, "notes": ["BoltzTraP2 interpolated the bands from 6344 irreducible k-points. The sums over the Fermi surface are at 300 K, without spin–orbit coupling. The plasma frequency is Drude's, unscreened. All electrons are taken to have one mean free path λ, which isn't calculated. Correlations that make electrons heavier are left out."], "structure": {"cell": {"a": 11.071, "c": 3.348}, "sites": [["Sc", "2c", 0, 0.5, 0.5], ["Sc", "8j", 0.0678, 0.1983, 0.5], ["Mg", "4g", 0.1763, 0.6763, 0], ["Rh", "4g", 0.3669, 0.8669, 0], ["Pd", "2a", 0, 0, 0]], "relaxed_in": "r²SCAN", "starting_structure": "a calculated one from the Alexandria database"}, "values": {"plasma_frequency_eV": 2.62, "rms_fermi_velocity_1e5_m_per_s": 2.51, "resistivity_times_mean_free_path_1e-16_ohm_m2": 21.5, "lowest_plasma_frequency_eV": 1.95, "highest_plasma_frequency_eV": 3.6, "resistivity_times_mean_free_path_along_best_axis_1e-16_ohm_m2": 14.9, "resistivity_times_mean_free_path_along_worst_axis_1e-16_ohm_m2": 27.5}, "ground_state": {"method": "r²SCAN", "program": "dft", "energy_above_hull_meV_per_atom": 57, "magnetic_order": "none"}, "notes_on_the_results": {"notes": ["The plasma frequency is 1.95 eV in the ab plane and 3.60 along c, with a root mean square of 2.62. On their own k-mesh, these sums have 0.86 states per eV and atom at the Fermi level.", "The resistivity times λ is 27.5 × 10⁻¹⁶ Ω m² in the ab plane and 14.9 along c, with a harmonic mean of 21.5."]}, "run_times": {"this_property": ["r²SCAN single point with band energies, 25 runs (20 atoms, 108 k-points): from 14 s (bands at 33 k-points) to 2.8 min (bands at 320 k-points) on 16 vCPUs, summing to 24 min.", "BoltzTraP2, band interpolation and Boltzmann transport, 6 runs (20 atoms, 13 bands): from 3 s (150 irreducible k-points) to 46 s (2,385 irreducible k-points) on 4 vCPUs (Intel Xeon), summing to 71 s.", "BoltzTraP2, band interpolation and Boltzmann transport (20 atoms, 13 bands, 6,344 irreducible k-points): 3.2 min on 32 vCPUs (AMD EPYC).", "Together these used 8.1 vCPU-hours."]}}